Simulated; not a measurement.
{"formula": "Tl3Ba2US6", "space_group": "C2/m", "property": "magnetic ground state among collinear orders", "method": {"name": "r²SCAN+rVV10", "program": "dft", "known_error": "On compounds of Ce, Yb and the actinides in our tests, it told rightly whether a magnet has a net moment or is an antiferromagnet in 29 of 41, and gave moments to 30 of 43 that have no magnetic order. Its competing phases and elements may have used any of our builds. Put on one zero, their energies agreed within 0.13 meV per atom in nine of ten, but about one magnetic run in fifty ended in another state."}, "notes": ["The moments are spins alone, and a site's is that within a sphere whose radius is about 0.4 of its atom's shortest bond.", "A label such as S1 counts that element's sites, in the structure's order.", "The values with spin–orbit coupling rest on a further run, with no atom moved and the spins started along c. All the others leave it out. A small change in an actinide's spin doesn't show that the coupling matters little.", "A partly filled 5f shell has several states in r²SCAN, and a calculation can end in one that is up to 0.1 eV per atom above the lowest, with another gap and another ranking of the magnetic orders.", "The moments on uranium are the spins alone, without the orbital moment, which opposes the spin and is usually as large or larger. The real moments on uranium, and their order, may be quite different, or they may vanish.", "r²SCAN puts the filled 5f levels of uranium too high and the empty ones too low, so the real gap may be much wider than r²SCAN's.", "With spin–orbit coupling a gap in r²SCAN+rVV10 is usually too narrow, so it needn't be nearer the real one than the gap without."], "caution": "Some of these results are doubtful; see the notes after them.", "values": {"magnetic_order": "antiferromagnetic", "kind_of_order_is_decided_in_this_method": true, "net_moment_μB_per_formula_unit": 0.0, "site_moments_μB": {"U": [1.21, -1.21], "S1": [0.04, -0.04], "S2": [0.05, -0.05]}, "with_spin_orbit": {"sizes_of_spin_moments_μB": {"U": 1.1}}, "without_it_on_the_same_k_points": {"sizes_of_spin_moments_μB": {"U": 1.21}}, "list_of_orders": [{"order": "the ground state's order (spins opposed in all of the U–U pairs at 7.54 Å and none at 7.59 Å)", "energy_meV_per_magnetic_atom": -1.7}, {"order": "spins opposed in none of the U–U pairs at 7.54 Å and half at 7.59 Å", "energy_meV_per_magnetic_atom": -1.6}, {"order": "spins opposed in all of the U–U pairs at 7.54 Å and all at 7.59 Å", "energy_meV_per_magnetic_atom": -0.8}, {"order": "spins opposed in none of the U–U pairs at 7.54 Å and all at 7.59 Å", "energy_meV_per_magnetic_atom": -0.4}, {"order": "parallel spins", "energy_meV_per_magnetic_atom": 0}]}, "structure": {"cell": {"a": 7.633, "b": 13.117, "c": 7.544, "beta": 109.01}, "sites": [["Tl", "2a", 0, 0, 0], ["Tl", "4g", 0, 0.3361, 0], ["Ba", "4h", 0, 0.1663, 0.5], ["U", "2d", 0, 0.5, 0.5], ["S", "4i", 0.2887, 0, 0.7237], ["S", "8j", 0.2118, 0.3588, 0.7083]], "relaxed_in": "r²SCAN+rVV10", "starting_structure": "a calculated one from the Alexandria database"}, "ground_state": {"method": "r²SCAN+rVV10", "program": "dft", "energy_above_hull_meV_per_atom": 11}, "notes_on_the_results": {"notes": ["By their coarse meshes of k-points, the list's energies can be several meV off.", "Spins are opposed in all of the U–U pairs at 7.54 Å and in none at 7.59 Å. The spins form alternating (001) layers, 7.1 Å apart. With its spins parallel, the net moment is 1.00 μB per formula unit, which counts the spin outside the spheres too. The spins lie 7.5 Å or more apart and hardly couple, so they would be paramagnetic at all but the lowest temperatures.", "This is the lowest state found from seven collinear starts. The list's distances and energies, per U, are from rougher runs with fewer k-points, on the structure relaxed from parallel spins. With the full k-points, and relaxed only where that promised a gain, this state lies 1.6 meV per U below parallel spins. Relaxing this order promised next to no gain, so its structure is the one to which the parallel start relaxed. The list leaves out further states, from −0.3 up."]}}